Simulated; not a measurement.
{"formula": "NbPd3Se4", "space_group": "P-43m", "property": "plasma frequency and Fermi velocity", "method": {"name": "r²SCAN+rVV10", "program": "The DFT code and BoltzTraP2 26.3.1", "known_error": "In our tests on 28 metals, its plasma frequencies missed the measured ones by 13% in the median and were mostly too high, most of all in the magnets Fe and FeSn, at 1.7 and 2.6 times the measured."}, "notes": ["BoltzTraP2 interpolated the bands from 110 irreducible k-points. The sums over the Fermi surface are at 300 K, without spin–orbit coupling. The plasma frequency is Drude's, unscreened. All electrons are taken to have one mean free path λ, which isn't calculated. Correlations that make electrons heavier are left out."], "structure": {"cell": {"a": 5.795}, "sites": [["Pd", "3c", 0, 0.5, 0.5], ["Nb", "1b", 0.5, 0.5, 0.5], ["Se", "4e", 0.2523, 0.2523, 0.2523]], "relaxed_in": "r²SCAN+rVV10", "starting_structure": "a calculated one from the Alexandria database"}, "values": {"plasma_frequency_eV": 2.61, "rms_fermi_velocity_1e5_m_per_s": 2.24, "resistivity_times_mean_free_path_1e-16_ohm_m2": 18.2}, "ground_state": {"method": "r²SCAN+rVV10", "program": "dft", "energy_above_hull_meV_per_atom": 145, "magnetic_order": "none"}, "notes_on_the_results": {"notes": ["On their own k-mesh, these sums have 1.26 states per eV and atom at the Fermi level."]}, "run_times": {"this_property": ["r²SCAN+rVV10 single point with band energies, 2 runs (8 atoms, 256 k-points): 12 s (bands at 28 k-points) and 17 s (bands at 55 k-points) on 4 vCPUs (AMD EPYC).", "r²SCAN+rVV10 single point with band energies, 3 runs (8 atoms, 256 k-points): from 12 s (bands at 110 k-points) to 25 s (bands at 320 k-points) on 16 vCPUs (AMD EPYC), summing to 62 s.", "BoltzTraP2, band interpolation and Boltzmann transport, 3 runs (8 atoms, 3 bands): from 2 s (28 irreducible k-points) to 3 s (55 irreducible k-points) on 4 vCPUs (AMD EPYC), summing to 7 s.", "Together these used 19 vCPU-minutes."]}}